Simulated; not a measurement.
{"formula": "NaNbF6", "space_group": "R-3", "property": "relaxed structure and formation energy", "method": {"name": "r²SCAN", "program": "dft", "known_error": "On oxides and halides in our tests, it missed measured formation enthalpies by 0.07 eV per atom and volumes by 1% on average. Its competing phases and elements may have used any of our builds. Put on one zero, their energies agreed within 0.13 meV per atom in nine of ten, but about one magnetic run in fifty ended in another state."}, "notes": ["DFT took every step of the relaxation. No distortion of lower symmetry was looked for, except any that an order of spins or orbitals brings, so the crystal may be unstable against one.", "The hull is built from a list of measured and predicted phases of these elements, in the same method. Most of those were relaxed by a learned potential and then loosely by DFT, which in a few left the potential's cell as it was.", "In our tests the cohesive energies of 22 transition metals missed by 0.4 eV per atom on average, and a compound carries its elements' errors in proportion.", "The formation energy is relative to bcc Na, bcc Nb and F₂ molecules.", "The gap of a halide in r²SCAN is typically 25 to 35% too narrow, by our tests."], "structure": {"cell": {"a": 5.749, "c": 14.553}, "sites": [["Na", "3a", 0, 0, 0], ["Nb", "3b", 0, 0, 0.5], ["F", "18f", 0.0296, 0.4525, 0.2422]], "relaxed_in": "r²SCAN", "before_relaxation": {"source": "a guess, made by putting other elements into another crystal's structure, and relaxing or resizing it with learned potentials", "space_group": "R-3", "cell": {"a": 5.655, "c": 15.262}, "sites": [["Na", "3a", 0, 0, 0], ["Nb", "3b", 0, 0, 0.5], ["F", "18f", 0.0242, 0.4535, 0.2394]]}}, "values": {"formation_energy_eV_per_atom": -3.362, "energy_above_hull_meV_per_atom": 0, "cohesive_energy_eV_per_atom": 4.96, "band_gap_eV": 6.22, "gap_is_direct": true, "least_direct_gap_eV": 6.22, "density_g_per_cm3": 2.75, "volume_Å3_per_atom": 17.36, "magnetic_order": "none", "dimensions_of_bonding": 3, "is_polar": false, "nearest_neighbours_Å": {"Nb–F": 1.9, "Na–F": 2.27}, "neighbours": {"Na": "6 F at 2.27 Å [NaF₆ octahedron]", "Nb": "6 F at 1.90 Å [NbF₆ octahedron]", "F": "1 Nb at 1.90 Å and 1 Na at 2.27 Å"}, "lowest_mixture_of_other_formulas": [{"formula": "Na2NbF7", "space_group": "C2/c", "share_of_atoms": 0.625, "formation_energy_eV_per_atom": -3.3, "structure_is_from": "Alexandria"}, {"formula": "NbF5", "space_group": "C2/m", "share_of_atoms": 0.375, "formation_energy_eV_per_atom": -3.339, "structure_is_from": "the Materials Project"}], "energy_above_that_mixture_meV_per_atom": -48}, "notes_on_the_results": {"notes": ["Through its 6 F, Na shares corners with 6 Nb. Through its 6 F, Nb shares corners with 6 Na.", "Another structure of this formula, one built by analogy with a form of KNbF₆, in space group P4_2/mcm, lies 13 meV per atom above the crystal.", "No moments survive from a start with parallel spins.", "The band gap is direct, at Γ."]}, "run_times": {"relaxation_and_ground_state": ["The learned potential PET-MAD, first guess at the structure, which DFT may not use (8 atoms): 17 s on 4 vCPUs (Intel Xeon).", "r²SCAN single point, 4 runs (8 atoms): from 6 s (98 k-points, spin-polarised) to 7 s (7×7×7 k-mesh) on 4 vCPUs (AMD EPYC), summing to 25 s.", "r²SCAN relaxation, 3 runs (8 atoms): from 5 s (4×4×4 k-mesh, 2 steps) to 11 s (98 k-points, 9 steps) on 4 vCPUs (AMD EPYC), summing to 23 s.", "r²SCAN single point with band energies, 2 runs (8 atoms, 4×4×4 k-mesh): 4 s (bands at 3 k-points) and 7 s (bands at 80 k-points) on 4 vCPUs (AMD EPYC).", "Together these used 5.1 vCPU-minutes."]}}